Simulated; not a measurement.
{"formula": "Na3LiMo2O8·6H2O", "space_group": "R3c", "property": "relaxed structure and formation energy", "method": {"name": "r²SCAN", "program": "dft", "known_error": "On oxides and halides in our tests, it missed measured formation enthalpies by 0.07 eV per atom and volumes by 1% on average. Its competing phases and elements may have used any of our builds. Put on one zero, their energies agreed within 0.13 meV per atom in nine of ten, but about one magnetic run in fifty ended in another state."}, "notes": ["The hull is built from a list of measured and predicted phases of these elements, in the same method. Most of those were relaxed by a learned potential and then loosely by DFT, which in a few left the potential's cell as it was.", "In our tests the cohesive energies of 22 transition metals missed by 0.4 eV per atom on average, and a compound carries its elements' errors in proportion.", "The formation energy leaves out zero-point energy, which matters with so much hydrogen.", "A label such as Mo1 counts that element's sites, in the structure's order.", "The formation energy is relative to bcc Na, bcc Li, bcc Mo, O₂ molecules and H₂ molecules.", "Our list of phases has no other structure of this formula, so none was compared.", "In a wide-gap oxide of Ti, V, Nb, Ta, Mo or W, the gap in r²SCAN is typically 0 to 15% below the measured edge of absorption, by our tests."], "structure": {"cell": {"a": 8.668, "c": 30.86}, "sites": [["Na", "18b", 0.0369, 0.2599, 0], ["Li", "6a", 0, 0, 0.2642], ["Mo", "6a", 0, 0, 0.1467], ["Mo", "6a", 0, 0, 0.3988], ["O", "6a", 0, 0, 0.2029], ["O", "6a", 0, 0, 0.4559], ["O", "18b", 0.068, 0.2186, 0.3802], ["O", "18b", 0.1147, 0.414, 0.2055], ["O", "18b", 0.148, 0.4349, 0.4508], ["O", "18b", 0.1595, 0.4592, 0.2936], ["H", "18b", -0.0271, 0.4171, 0.0912], ["H", "18b", -0.0101, 0.3409, 0.5371], ["H", "18b", 0.0489, 0.4551, 0.4574], ["H", "18b", 0.1342, 0.4326, 0.2369]], "relaxed_in": "r²SCAN", "before_relaxation": {"source": "a measured one from the Crystallography Open Database", "space_group": "R3c", "cell": {"a": 8.733, "c": 31.17}, "sites": [["Na", "18b", 0.0397, 0.2621, 0], ["Li", "6a", 0, 0, 0.264], ["Mo", "6a", 0, 0, 0.1471], ["Mo", "6a", 0, 0, 0.3994], ["O", "6a", 0, 0, 0.2028], ["O", "6a", 0, 0, 0.4559], ["O", "18b", 0.0642, 0.2173, 0.3806], ["O", "18b", 0.1183, 0.4147, 0.2056], ["O", "18b", 0.1485, 0.4375, 0.4504], ["O", "18b", 0.1588, 0.462, 0.2946], ["H", "18b", 0.0027, 0.4363, 0.0984], ["H", "18b", 0.0217, 0.3383, 0.5414], ["H", "18b", 0.0603, 0.4757, 0.4537], ["H", "18b", 0.15, 0.45, 0.2351]]}}, "values": {"formation_energy_eV_per_atom": -1.577, "energy_above_hull_meV_per_atom": 1, "cohesive_energy_eV_per_atom": 4.2, "band_gap_eV": 5.13, "gap_is_direct": true, "least_direct_gap_eV": 5.13, "density_g_per_cm3": 2.5, "volume_Å3_per_atom": 10.46, "magnetic_order": "none", "dimensions_of_bonding": 3, "is_polar": true, "nearest_neighbours_Å": {"O–H": 0.97, "Mo–O": 1.74, "Li–O": 1.89, "Na–O": 2.38}, "neighbours": {"Na": "6 O at 2.38 to 2.51 Å [NaO₆ octahedron, angles 84 to 104°]", "Li": "4 O (1 at 1.89 and 3 at 1.94 Å) [LiO₄ tetrahedron]", "Mo1 and Mo2": "4 O at 1.74 to 1.78 Å [MoO₄ tetrahedron]", "O1": "1 Mo at 1.74 Å and 1 Li at 1.89 Å", "O2": "1 Mo at 1.76 Å and 3 Na at 2.51 Å", "O3": "1 H at 1.75 Å (bonded to another atom), 1 Mo at 1.77 Å and 1 Na at 2.45 Å", "O4": "2 H at 0.97 and 0.98 Å (103° apart) and 2 Na at 2.39 and 2.42 Å (Na–O–Na 99°)", "O5": "2 H at 0.98 Å (105° apart), 1 Li at 1.94 Å and 1 Na at 2.45 Å", "O6": "2 H at 1.77 and 1.79 Å (bonded to other atoms), 1 Mo at 1.78 Å and 1 Na at 2.38 Å", "H1": "1 O at 0.98 Å, facing 1 O at 1.75 Å (O–H···O 171°)", "H2, H3 and H4": "1 O at 0.97 to 0.98 Å, facing 1 O at 1.77 to 1.96 Å (O–H···O 158 to 178°)"}, "shortest_distances_of_other_pairs_Å": {"Na–Mo": 3.62, "Li–Mo": 3.63, "Na–Na": 3.66, "Na–Li": 3.81}, "lowest_mixture_of_other_formulas": [{"formula": "Na2MoO4·2H2O", "space_group": "Pbca", "share_of_atoms": 0.406, "formation_energy_eV_per_atom": -1.69}, {"formula": "NaLiMoO4·2H2O", "space_group": "Pbca", "share_of_atoms": 0.406, "formation_energy_eV_per_atom": -1.713}, {"formula": "H2O", "space_group": "Cmc2_1", "share_of_atoms": 0.188, "formation_energy_eV_per_atom": -1.045, "structure_is_from": "the Materials Project"}], "energy_above_that_mixture_meV_per_atom": 1}, "measured": ["Measured at an unlisted temperature: a = 8.733 Å and c = 31.170 Å (Kristallografiya 33, 636, 1988; COD 1538758). The relaxed volume is 2.5% smaller. In the measured cell, the relaxed fractional coordinates put every atom but H within 0.04 Å of its measured place, and every H within 0.32 Å. A measured place of H is often rough, above all where it was found with X-rays, which hardly see H and put it too near the atom that it is bonded to.", "Measured: volume 10.72 Å³/atom (diffraction)."], "notes_on_the_results": {"notes": ["DFT reaches this structure both by itself and after a learned potential has taken the relaxation's first steps. No distortion of lower symmetry was looked for, except any that an order of spins or orbitals brings, so the crystal may be unstable against one.", "Through its 6 O, Na shares edges with 2 Na, and corners with 1 Li and 3 Mo. Through its 4 O, Li shares corners with 3 Na and 1 Mo. Through its 4 O, Mo1 shares corners with 3 Na and 1 Li. Through its 4 O, Mo2 shares corners with 6 Na.", "The relaxed crystal is itself among the listed phases, one from the Materials Project, and the Materials Project or the COD lists a sample in its space group.", "No moments survive from a start with parallel spins.", "The band gap is direct, at a point near k = (0.28, 0.24, 0). The conduction bands are as low at the zone-boundary point k = (0, 0.5, 1), to within 0.01 eV. Here k is in the reciprocal axes of the conventional cell."]}, "run_times": {"relaxation_and_ground_state": ["The learned potential PET-MAD, first guess at the structure, which DFT may not use (64 atoms): 23 s on 4 vCPUs (AMD EPYC).", "r²SCAN single point, 3 runs (64 atoms): from 14 s (16 k-points, spin-polarised) to 28 s (108 k-points) on 16 vCPUs (AMD EPYC), summing to 56 s.", "r²SCAN relaxation, 2 runs (64 atoms, 16 k-points): 19 s (6 steps) and 21 s (8 steps) on 16 vCPUs (AMD EPYC).", "r²SCAN single point with band energies, 3 runs (64 atoms, 16 k-points): from 12 s (bands at 8 k-points) to 22 s (bands at 27 k-points) on 16 vCPUs (AMD EPYC), summing to 53 s.", "Together these used 41 vCPU-minutes."]}}